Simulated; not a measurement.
{"material": "amorphous Ge₄₂Sb₂₃Se₃₅", "nominal_atomic_percent": {"Ge": 42.0, "Sb": 23.0, "Se": 35.0}, "how_its_cells_were_made": "A learned potential (a NEP) cooled 6 melts of about 100 atoms (starting temperature 1200 K) at 0.7 K/ps, under 0.3 GPa, and another, PET-MAD, annealed them. VASP, in r²SCAN+rVV10 without spin, then relaxed each glass's atoms and volume at 0 K. The melts were cooled under a load, which was chosen to bring six trial glasses near their measured densities. So fast a quench leaves more disorder than a real glass has, and the composition may really crystallise or unmix.", "cell": "Number 1 of 6. One cell's values scatter about the glass's.", "atoms_in_the_cell": {"Ge": 41, "Sb": 22, "Se": 34}, "structure": {"method": "A learned potential's quench, last relaxed in r²SCAN+rVV10 by our DFT code.", "cubic_cell_side_angstrom": 13.951, "positions_angstrom": {"Ge": [[0.03, 0.82, 6.97], [8.13, 2.99, 7.13], [10.33, 7.4, 2.92], [6.02, 1.67, 12.51], [8.29, 4.46, 10.99], [2.48, 0.38, 6.57], [3.39, 12.81, 4.85], [12.64, 0.44, 2.56], [7.49, 0.16, 13.88], [13.27, 2.43, 13.57], [11.97, 5.87, 13.72], [6.08, 0.79, 1.95], [4.67, 12.92, 2.74], [0.01, 4.45, 8.08], [4.37, 9.56, 7.03], [13.52, 7.47, 1.01], [6.85, 7.89, 12.32], [4.5, 3.32, 8.5], [10.77, 11.55, 7.07], [13.22, 4.38, 11.95], [5.92, 9.67, 10.82], [4.11, 5.55, 7.59], [11.68, 8.96, 1.59], [0.65, 2.98, 10.08], [4.77, 11.98, 6.75], [6.91, 13.18, 6.33], [4.47, 10.61, 13.56], [4.34, 6.26, 1.03], [10.95, 10.07, 9.01], [6.9, 3.28, 9.25], [6.49, 1.63, 5.76], [10.67, 11.62, 3.44], [10.73, 5.59, 6.34], [3.65, 0.91, 12.95], [4.13, 2.17, 6.35], [4.31, 8.62, 9.32], [8.78, 6.95, 11.03], [2.34, 7.39, 4.01], [1.61, 2.13, 2.24], [7.94, 8.84, 0.36], [9.89, 1.15, 12.03]], "Sb": [[6.38, 5.36, 2.59], [5.8, 10.53, 3.22], [3.41, 8.62, 1.88], [13.2, 12.26, 6.16], [0.35, 5.89, 3.04], [4.58, 6.09, 4.93], [9.01, 8.26, 8.66], [10.51, 1.9, 7.42], [4.94, 6.0, 12.36], [2.05, 4.72, 0.92], [11.65, 7.84, 5.19], [1.91, 9.25, 6.02], [9.5, 9.96, 5.3], [1.66, 6.64, 7.84], [12.63, 12.67, 0.53], [0.65, 10.89, 8.26], [7.72, 7.93, 2.84], [8.82, 12.82, 10.9], [13.92, 3.26, 5.61], [9.09, 13.42, 7.97], [6.99, 4.09, 13.29], [10.28, 9.91, 13.47]], "Se": [[3.14, 3.65, 4.78], [8.34, 5.28, 6.37], [2.2, 7.83, 10.09], [11.75, 5.37, 8.52], [5.19, 11.8, 11.51], [7.66, 12.31, 4.23], [0.78, 0.19, 3.63], [10.91, 13.95, 4.15], [12.37, 2.72, 1.84], [4.14, 2.17, 1.15], [6.73, 10.96, 0.75], [12.98, 8.91, 8.79], [3.4, 12.61, 0.68], [13.88, 0.8, 9.36], [7.26, 2.12, 3.56], [9.25, 1.88, 0.23], [10.94, 7.48, 12.04], [1.01, 0.83, 0.13], [3.48, 13.11, 8.41], [6.72, 1.09, 10.21], [12.8, 10.65, 2.89], [12.21, 0.52, 12.43], [9.95, 12.21, 1.15], [11.33, 3.59, 5.12], [5.66, 6.66, 8.99], [7.42, 10.28, 9.05], [10.27, 3.09, 10.65], [10.38, 5.41, 1.61], [1.28, 5.66, 12.59], [11.26, 11.73, 10.73], [1.33, 9.0, 0.38], [3.1, 3.1, 10.39], [2.03, 11.03, 4.1], [5.94, 8.43, 5.69]]}}, "density": {"method": "The volume that VASP's r²SCAN+rVV10 gave after the learned potential's quench.", "known_error": "It was about 4% under the measured density in 32 chalcogenide glasses and films.", "g_per_cm3": 5.1}, "thermal_conductivity": {"method": "Calculated by the harmonic theory of Allen and Feldman, in r²SCAN+rVV10 without spin, by our plane-wave PAW DFT code. That relaxed the cell's atoms again at its volume, to 0.003 eV/Å, and found its force constants by perturbation theory, at 300 eV and Γ. They were interpolated to 4×4×4 wavevectors. The long-ranged forces of the Born charges are left out in this cell, where the filled and empty levels at that k-point, which may be a defect's, lie within 0.5 eV, and the levels there are smeared by 0.05 eV. A mode's diffusivity sums its couplings to the others by the heat flux, and we gave that sum's delta function a Gaussian's standard deviation of 0.42 meV, which is four spacings of the lower half of the modes. The modes have Bose–Einstein statistics, and the structure is frozen at every temperature. Anharmonicity, the long free paths of sound waves, any electrons' heat and a film's interfaces are left out.", "known_error": "It usually reads low, and it failed its check on changes. For about 35 chalcogenide glasses and films at room temperature, it gave a median of about 0.75 of the measured value, and 0.6 to 1.15 for eight in ten. Most bulk selenides read about 0.7, as did Ge₂Sb₂Te₅, the best-measured film, while one laboratory's films and two Te-rich glasses mostly read high. It followed the changes among bulk Ge–Ga–Se glasses, but among like tellurides it did worse than assuming none. Other temperatures are unchecked, and many such glasses soften or crystallise below 600 K.", "at_300_k_w_per_m_k": 0.183, "along_x_y_and_z_at_300_k_w_per_m_k": [0.183, 0.197, 0.169], "by_temperature_w_per_m_k": {"100 K": 0.165, "150 K": 0.175, "200 K": 0.18, "250 K": 0.182, "300 K": 0.183, "400 K": 0.184, "500 K": 0.185, "600 K": 0.185}}, "run_times": ["r²SCAN+rVV10 relaxation, perturbation theory and Allen–Feldman sums in our DFT code (97 atoms): 793 s on 16 vCPUs (AMD EPYC)."]}